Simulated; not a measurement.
{"formula": "Pd6In5Ga", "space_group": "Cmmm", "property": "relaxed structure and formation energy", "method": {"name": "r²SCAN", "program": "dft", "known_error": "On alloys and other crystals with few anions or none in our tests, it missed measured formation enthalpies by 0.05 eV per atom and volumes by 1.5% on average. Its competing phases and elements may have used any of our builds. Put on one zero, their energies agreed within 0.13 meV per atom in nine of ten, but about one magnetic run in fifty ended in another state."}, "notes": ["A learned potential took the relaxation's first steps, and DFT finished it. No distortion of lower symmetry was looked for, except any that an order of spins or orbitals brings, so the crystal may be unstable against one.", "The hull is built from a list of measured and predicted phases of these elements, in the same method. Most of those were relaxed by a learned potential and then loosely by DFT, which in a few left the potential's cell as it was.", "In our tests the cohesive energies of 22 transition metals missed by 0.4 eV per atom on average, and a compound carries its elements' errors in proportion.", "The states at the Fermi level are averaged over about 0.1 eV.", "A label such as Pd1 counts that element's sites, in the structure's order.", "The formation energy is relative to fcc Pd (ferromagnetic in r²SCAN, unlike the real metal; the moments lower that metal by about 10 meV per Pd atom), tetragonal In and α-Ga.", "Our list of phases has no other structure of this formula, so none was compared."], "values": {"formation_energy_eV_per_atom": -0.556, "energy_above_hull_meV_per_atom": 31, "cohesive_energy_eV_per_atom": 3.84, "band_gap_eV": 0.0, "states_at_fermi_level_per_eV_per_atom": 0.28, "unenhanced_sommerfeld_coefficient_mJ_per_K2_per_mol_of_atoms": 0.67, "density_g_per_cm3": 10.43, "volume_Å3_per_atom": 17.01, "magnetic_order": "none", "dimensions_of_bonding": 3, "is_polar": false, "nearest_neighbours_Å": {"Pd–Ga": 2.64, "Pd–In": 2.71}, "neighbours": {"Pd1": "2 Ga at 2.74 Å, 6 In (2 at 2.80, 2 at 2.86 and 2 at 2.91 Å) and 5 Pd (1 at 3.04 and 4 at 3.11 Å)", "Pd2": "1 Ga at 2.64 Å, 7 In at 2.71 to 2.96 Å and 3 Pd (2 at 3.11 and 1 at 3.13 Å)", "In1": "8 Pd (4 at 2.71 and 4 at 2.86 Å), 2 Ga at 3.25 Å and 4 In at 3.26 Å", "In2": "8 Pd (4 at 2.85, 2 at 2.91 and 2 at 2.96 Å) and 6 In (2 at 3.18, 2 at 3.25 and 2 at 3.26 Å)", "In3": "8 Pd (4 at 2.77, 2 at 2.80 and 2 at 2.87 Å) and 4 In (2 at 3.15 and 2 at 3.25 Å)", "Ga": "8 Pd (4 at 2.64 and 4 at 2.74 Å) [cube]"}, "lowest_mixture_of_other_formulas": [{"formula": "Pd13In9", "space_group": "P-3m1", "share_of_atoms": 0.436, "formation_energy_eV_per_atom": -0.588, "structure_is_by_analogy": true}, {"formula": "Pd2In3", "space_group": "P-3m1", "share_of_atoms": 0.397, "formation_energy_eV_per_atom": -0.556, "structure_is_from": "the Materials Project"}, {"formula": "PdGa", "space_group": "P2_13", "share_of_atoms": 0.167, "formation_energy_eV_per_atom": -0.656, "structure_is_from": "the Materials Project"}], "energy_above_that_mixture_meV_per_atom": 31}, "structure": {"cell": {"a": 4.559, "b": 13.765, "c": 6.507}, "sites": [["Pd", "4k", 0, 0, 0.2665], ["Pd", "8n", 0, 0.3458, 0.2597], ["In", "2b", 0.5, 0, 0], ["In", "4i", 0, 0.1697, 0], ["In", "4j", 0, 0.1709, 0.5], ["Ga", "2c", 0.5, 0, 0.5]], "relaxed_in": "r²SCAN", "before_relaxation": {"source": "a calculated one from the Alexandria database", "space_group": "Cmmm", "cell": {"a": 4.594, "b": 13.881, "c": 6.604}, "sites": [["Pd", "4k", 0, 0, 0.2659], ["Pd", "8n", 0, 0.3453, 0.2596], ["In", "2b", 0.5, 0, 0], ["In", "4i", 0, 0.1697, 0], ["In", "4j", 0, 0.1705, 0.5], ["Ga", "2c", 0.5, 0, 0.5]]}}, "notes_on_the_results": {"notes": ["The relaxed crystal is itself among the listed phases, one from Alexandria.", "No lower state came from starting with parallel spins."]}, "run_times": {"relaxation_and_ground_state": ["The learned potential PET-MAD, first guess at the structure, which DFT may not use (12 atoms): 11 s on 4 vCPUs (Intel Xeon).", "r²SCAN single point, 5 runs (12 atoms): from 8 s (160 k-points, light settings) to 32 s (432 k-points) on 4 vCPUs (AMD EPYC), summing to 89 s.", "r²SCAN relaxation, 2 runs (12 atoms): 18 s (192 k-points, 8 steps) and 19 s (432 k-points, 5 steps) on 16 vCPUs (AMD EPYC).", "r²SCAN single point with band energies (12 atoms, 216 k-points, bands at 214 k-points): 14 s on 16 vCPUs (AMD EPYC).", "Together these used 20 vCPU-minutes."]}}